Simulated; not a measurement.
{"material": "amorphous Ge₁₃Te₅₂S₃₅", "family": "selector and phase-change alloys", "design": {"base": "Te", "second": "Ge", "second_percent": 13, "third": "S", "third_percent": 35, "fourth": null, "fourth_percent": 0}, "nominal_atomic_percent": {"Ge": 13.0, "S": 35.0, "Te": 52.0}, "method": "One cell of this glass, which learned potentials quenched from the melt and DFT then relaxed. One cell's values scatter about the glass's. The melts were cooled under a load, which was chosen to bring six trial glasses near their measured densities. So fast a quench leaves more disorder than a real glass has, and the composition may really crystallise or unmix. VASP then calculated the cells in r²SCAN+rVV10 at one k-point, without spin. A cell counts as relaxed if no force is over 0.15 eV/Å. A learned potential proposes how the ions follow a strain or a field, and directions in which it slides are pinned. That can leave one cell's modulus a fifth too high. The moduli are Voigt's averages, an upper bound. Neighbours are counted within 0.4 Å of the sum of their covalent radii but not across four-membered rings, and their means are over the atoms. The mean bond length averages each kind of bond's median. The formation energy is from the elements' crystals and molecules, whose runs had their own cutoff and k-meshes, with no correction. The electrons' responses are plain r²SCAN's. The spectrum is of independent electrons on a finer mesh, with the empty bands raised by HSE06's shift. Tauc's line is fitted where α is 100,000 to 400,000 per cm. The index is at 1550 nm, from that spectrum alone. The index leaves out the defects' absorption, below the Tauc gap or under 0.25 eV in r²SCAN. A nearly gapless cell's index can be a fifth from the others'.", "check_against_measurements": {"summary": "Against measurements on chalcogenide films and glasses, this method's mean error, and its root-mean-square error in a change, were: density 3% low and 4% (32 cases, and 1 with no value); Young's modulus 14% low and 20% (32 cases); index 7% high and 11% (18 cases); dielectric constant κ 4% high and 24% (8 cases, and 2 with no value); Tauc gap 22% low and 29% (27 cases). Over amorphous materials of all sorts, they were 1% high and 2% for 50 bond lengths, and 1% high and 13% for 53 coordination numbers. Between like materials the Tauc gap did no better than predicting no change. There were too few cases to judge dielectric constant κ. No formation energy or thermal conductivity was compared.", "properties": {"density": {"bar": "met", "least_change_taken_as_resolved": "10%"}, "Young's modulus": {"bar": "missed, with an error in a change of 20%, against a bar of 13% and 44% for predicting no change", "least_change_taken_as_resolved": "22%"}, "refractive index": {"bar": "missed, with an error in a change of 11%, against a bar of 3.5% and 22% for predicting no change", "least_change_taken_as_resolved": "13%"}, "mean bond length": {"bar": "missed, with an error in a change of 2.7% among films, against a bar of 2% and 22% for predicting no change", "least_change_taken_as_resolved": "4%"}, "mean coordination number": {"bar": "missed, with an error in a change of 13% (15% among films), against a bar of 10% and 69% for predicting no change", "least_change_taken_as_resolved": "17%"}}, "failed": {"Tauc gap, between like materials": "an error in a change of 29%, against a bar of 9% and 24% for predicting no change"}}, "atoms_in_the_cell": {"Ge": 13, "S": 35, "Te": 52}, "density_g_per_cm3": 4.454, "youngs_modulus_gpa": 16.431, "mean_coordination": 2.36, "mean_bond_length_angstrom": 2.506, "formation_energy_ev_per_atom": -0.037, "static_dielectric_constant": 21.807, "refractive_index": 3.377, "tauc_gap_ev": 0.999, "bulk_modulus_gpa": 12.709, "shear_modulus_gpa": 6.396, "electronic_dielectric_constant": 11.078, "hse06_gap_between_levels_at_gamma_ev": 1.016, "failures": [], "structure_from_the_learned_potential": {"cubic_cell_side_angstrom": 14.757, "positions_angstrom": {"Ge": [[13.946, 3.098, 8.139], [0.628, 6.797, 12.326], [2.896, 10.044, 0.946], [13.979, 6.274, 9.115], [9.414, 6.339, 5.397], [12.848, 10.281, 7.117], [0.294, 9.845, 2.236], [12.645, 9.411, 3.839], [10.933, 4.99, 8.064], [9.703, 10.169, 5.389], [0.292, 12.309, 8.804], [14.246, 9.406, 10.207], [0.176, 0.424, 8.578]], "S": [[12.331, 10.146, 9.302], [9.296, 12.774, 9.796], [8.827, 4.825, 8.609], [3.625, 12.645, 5.096], [11.3, 5.255, 5.879], [2.376, 13.576, 13.309], [4.273, 11.765, 0.664], [11.724, 14.531, 14.295], [3.95, 8.356, 14.692], [11.179, 11.566, 6.4], [13.869, 11.254, 3.496], [0.844, 10.519, 0.187], [10.883, 13.452, 2.984], [0.545, 5.965, 14.284], [2.349, 9.488, 3.038], [11.797, 3.017, 8.707], [14.513, 1.508, 6.67], [0.88, 11.115, 10.569], [0.42, 8.092, 8.69], [14.557, 5.053, 7.33], [9.367, 8.272, 6.577], [13.883, 8.493, 12.179], [9.502, 6.317, 3.177], [2.64, 7.302, 11.401], [14.738, 5.184, 10.879], [1.922, 13.82, 8.517], [13.338, 13.717, 9.138], [13.628, 8.126, 2.301], [10.504, 9.728, 3.35], [11.793, 6.672, 9.258], [0.107, 11.234, 6.886], [8.969, 2.151, 14.103], [0.271, 2.199, 9.893], [13.013, 8.466, 5.837], [12.828, 13.019, 0.226]], "Te": [[7.17, 1.171, 8.241], [3.476, 4.925, 14.417], [6.821, 10.332, 8.844], [6.858, 7.427, 12.003], [8.436, 9.411, 0.128], [11.553, 1.601, 5.173], [0.502, 2.354, 13.709], [1.82, 4.288, 4.461], [6.209, 4.196, 14.349], [3.47, 1.266, 1.584], [6.343, 3.146, 2.181], [9.851, 0.242, 1.476], [4.208, 9.955, 8.044], [6.062, 4.113, 11.139], [0.43, 14.666, 12.488], [10.917, 11.246, 0.385], [3.984, 2.613, 5.013], [3.885, 2.446, 7.803], [4.279, 5.066, 8.731], [1.726, 13.911, 1.903], [6.9, 1.472, 11.066], [5.828, 5.458, 3.86], [10.458, 13.648, 11.854], [5.988, 0.168, 0.994], [6.113, 10.716, 1.862], [5.146, 12.543, 10.684], [5.0, 13.904, 6.666], [9.645, 14.618, 8.303], [7.413, 7.413, 2.616], [11.182, 3.564, 1.029], [9.403, 2.378, 3.636], [9.202, 5.981, 12.504], [4.787, 8.318, 5.893], [0.269, 2.532, 2.763], [3.516, 9.24, 12.466], [10.278, 2.537, 12.157], [6.961, 13.101, 3.259], [11.056, 10.927, 12.427], [12.929, 0.191, 3.276], [7.453, 4.912, 6.331], [1.571, 13.855, 4.631], [12.164, 4.318, 13.204], [2.912, 6.453, 6.596], [7.684, 7.808, 9.385], [7.387, 11.257, 5.441], [10.624, 7.893, 13.933], [6.792, 0.699, 5.114], [2.837, 3.198, 12.409], [13.191, 4.632, 2.554], [7.954, 13.626, 13.465], [4.294, 14.73, 12.068], [6.995, 11.287, 12.539]]}}, "structure_relaxed_by_dft": {"cubic_cell_side_angstrom": 14.804, "positions_angstrom": {"Ge": [[14.062, 3.17, 8.112], [0.78, 6.97, 12.169], [2.721, 9.876, 1.157], [14.142, 6.345, 9.07], [9.615, 6.326, 5.564], [12.728, 10.358, 7.107], [0.028, 9.638, 2.305], [12.379, 9.373, 3.889], [11.068, 5.008, 8.221], [9.541, 10.104, 5.54], [0.209, 12.386, 8.724], [14.245, 9.487, 10.092], [0.17, 0.477, 8.56]], "S": [[12.272, 10.217, 9.304], [9.297, 12.851, 9.409], [8.934, 5.006, 8.695], [3.751, 12.649, 5.053], [11.524, 5.294, 6.073], [1.975, 13.941, 13.17], [4.203, 11.549, 1.336], [11.462, 14.505, 14.485], [3.727, 8.346, 14.697], [11.044, 11.604, 6.371], [13.716, 11.135, 3.528], [0.701, 10.423, 0.328], [11.057, 13.315, 3.122], [0.533, 6.143, 14.174], [2.026, 9.062, 3.132], [11.942, 3.026, 8.803], [14.592, 1.566, 6.639], [0.803, 11.201, 10.497], [0.38, 8.233, 8.521], [14.651, 5.117, 7.272], [9.3, 8.227, 6.745], [13.931, 8.493, 12.04], [9.956, 6.187, 3.369], [2.769, 7.686, 11.379], [0.487, 5.322, 10.661], [1.871, 13.862, 8.421], [13.348, 13.839, 9.114], [13.264, 8.028, 2.329], [10.23, 9.715, 3.442], [11.968, 6.601, 9.522], [14.734, 11.33, 6.802], [9.588, 2.255, 14.255], [0.335, 2.262, 9.872], [12.85, 8.483, 5.893], [12.622, 12.852, 14.763]], "Te": [[7.043, 1.362, 8.504], [3.609, 4.798, 14.668], [6.829, 10.157, 9.146], [6.881, 7.659, 13.084], [7.921, 9.819, 14.677], [11.807, 1.522, 4.958], [0.497, 2.625, 13.777], [2.065, 4.535, 4.419], [6.282, 4.071, 14.582], [3.523, 1.091, 1.545], [6.434, 2.814, 2.234], [9.81, 14.509, 1.647], [4.401, 9.581, 8.031], [5.638, 4.602, 11.089], [14.727, 0.146, 12.581], [11.099, 10.988, 0.35], [4.044, 2.796, 5.228], [3.549, 3.086, 7.917], [4.207, 5.742, 8.281], [1.735, 13.782, 1.706], [6.743, 2.065, 11.22], [6.163, 5.284, 3.782], [10.246, 12.962, 11.62], [5.968, 14.738, 0.886], [6.103, 10.146, 2.009], [4.734, 12.881, 10.502], [4.937, 14.032, 6.61], [9.556, 0.294, 8.558], [7.872, 7.056, 2.519], [11.685, 3.588, 1.043], [9.902, 2.335, 3.181], [9.22, 5.578, 12.629], [5.216, 8.717, 5.527], [0.59, 2.409, 2.796], [3.41, 9.61, 12.65], [10.725, 2.98, 12.304], [6.905, 13.191, 3.22], [10.65, 9.708, 12.686], [13.463, 0.273, 3.163], [7.711, 4.785, 6.398], [1.614, 13.701, 4.47], [13.123, 4.528, 13.364], [2.957, 6.903, 6.016], [7.814, 7.972, 10.452], [7.292, 11.284, 5.698], [11.004, 7.126, 14.028], [6.915, 0.529, 5.027], [3.047, 3.645, 12.237], [13.697, 4.587, 2.701], [8.019, 13.868, 13.037], [3.861, 0.276, 11.908], [6.312, 11.776, 12.532]]}}, "run_times": ["melt and quench on a learned NEP in LAMMPS, and an anneal on PET-MAD-S 1.6, 6 runs (100 atoms): 1,082 to 1,333 s each on 4 vCPUs (AMD EPYC).", "r²SCAN+rVV10 relaxation in VASP, 6 runs (100 atoms): 781 to 1,694 s each on 16 vCPUs (AMD EPYC, Intel Xeon).", "r²SCAN response to a field in VASP, with no result, 2 runs: 171 to 184 s each on 16 vCPUs (AMD EPYC).", "r²SCAN+rVV10 elastic constants in VASP, 6 runs (100 atoms): 1,183 to 1,675 s each on 16 vCPUs (AMD EPYC, Intel Xeon).", "HSE06 levels in VASP, 4 runs (100 atoms): 162 to 229 s each on 16 vCPUs (AMD EPYC, Intel Xeon).", "r²SCAN optical spectrum in VASP, 4 runs (100 atoms): 566 to 1,034 s each on 16 vCPUs (AMD EPYC, Intel Xeon).", "r²SCAN response to a field in VASP, 2 runs (100 atoms): 3,212 to 6,219 s each on 16 vCPUs (AMD EPYC).", "r²SCAN+rVV10 force constants in VASP, 2 runs (100 atoms): 552 to 913 s each on 16 vCPUs (AMD EPYC, Intel Xeon)."]}